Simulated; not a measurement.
{"formula": "PrPt2", "space_group": "Fd-3m", "property": "relaxed structure and ground state", "method": {"name": "rev-vdW-DF2", "program": "VASP 6.6.1", "in_general": "The crystal is relaxed with density functional theory in VASP, a plane-wave PAW code, using rev-vdW-DF2, a nonlocal van der Waals functional, with spin. DFT starts from a learned potential's guess (PET-MAD or PET-OMat) where that lies near the starting structure, and from the starting structure too where the guess goes far. A few collinear magnetic orders are tried wherever a moment survives, and the relaxation keeps the starting symmetry unless such an order lowers it. All this is at 0 K, for perfectly ordered crystals, without zero-point energy, spin–orbit coupling or a Hubbard U. VASP gives the energies, forces and stresses, and our own optimiser moves the atoms and the cell, with the stress corrected for the finite cutoff.", "caveats": ["Holding 4f in the core can leave false steps in formation energy against La and Lu, which keep it in the valence. We haven't measured them in rev-vdW-DF2. A frozen 4f shell overstates the lanthanides' contraction. In our r²SCAN tests against measured cells, insulators' volumes were typically 2% too large with Pr or Nd and 1 to 2% too small with Dy to Tm, against 0.5% too large with Y, La or Lu.", "Our PAW files hold the 4f electrons of Pr in the core, as those of a trivalent ion, so its 4f moments and levels are left out unless a method treats that shell by name."]}, "notes": ["Pr is calculated as trivalent, with its 4f electrons held in the core, so their moment and levels are left out.", "Holding 4f in the core can leave false steps in formation energy against La and Lu, which keep it in the valence. We haven't measured them in rev-vdW-DF2. A frozen 4f shell overstates the lanthanides' contraction. In our r²SCAN tests against measured cells, insulators' volumes were typically 2% too large with Pr or Nd and 1 to 2% too small with Dy to Tm, against 0.5% too large with Y, La or Lu."], "structure": {"origin_choice": 2, "cell": {"a": 7.785}, "sites": [["Pr", "8a", 0.125, 0.125, 0.125], ["Pt", "16d", 0.5, 0.5, 0.5]], "relaxed_in": "rev-vdW-DF2", "starting_structure": "a measured one from the Crystallography Open Database", "before_relaxation": {"space_group": "Fd-3m", "origin_choice": 2, "cell": {"a": 7.709}, "sites": [["Pr", "8a", 0.125, 0.125, 0.125], ["Pt", "16d", 0.5, 0.5, 0.5]]}}, "values": {"volume_Å3_per_atom": 19.66, "density_g_per_cm3": 14.95, "formation_energy_eV_per_atom": -1.049, "band_gap_eV": 0.0, "magnetic_order_without_4f_moments": "none"}, "measured": ["Measured at an unlisted temperature: a = 7.709 Å (Cryst. Electr. Field Eff. f-Electron Magn., Proc. 4th Int. Conf. 1981, 13, 1982; COD 1538203). The relaxed volume is 3.0% larger."], "notes_on_the_results": {"notes": ["Relaxed PrPt₂: space group Fd-3m, 6 atoms in the primitive cell, 19.66 Å³ per atom, 14.95 g/cm³", "Neighbours: Pr has 12 Pt at 3.23 Å and 4 Pr at 3.37 Å. Pt has 6 Pt at 2.75 Å and 6 Pr at 3.23 Å [icosahedron].", "Formation energy: −1.049 eV per atom, from double hcp Pr (space group P6_3/mmc) and fcc Pt (space group Fm-3m).", "Magnetism: no moments. No lower state came from starting with parallel spins. Pr's 4f moment is left out, since its 4f electrons are held in the core.", "Band gap (rev-vdW-DF2): none, so it is a metal. Its electrons could fill whole bands, but these overlap the next by at least 0.73 eV. The density of states at the Fermi level, averaged over about 0.1 eV, is 0.27 per eV per atom."]}, "run_times": {"this_calculation": ["The learned potential PET-OMat, first guess at the structure, which DFT may not use (6 atoms): 7 s on 4 vCPUs (Intel Xeon).", "VASP, rev-vdW-DF2 single point, 4 runs (6 atoms): from 22 s (7×7×7 k-mesh) to 50 s (6×6×6 k-mesh, spin-polarised, light settings) on 16 vCPUs, summing to 2.2 min.", "The learned potential PET-OMat, finite-difference Hessian to precondition DFT's relaxation (6 atoms): 10 s on 4 vCPUs (AMD EPYC).", "VASP, rev-vdW-DF2 relaxation (6 atoms, 6×6×6 k-mesh, 3 steps): 72 s on 16 vCPUs (AMD EPYC).", "VASP, rev-vdW-DF2 single point with band energies (6 atoms, 7×7×7 k-mesh, bands at 224 k-points): 1.9 min on 16 vCPUs (AMD EPYC).", "Together these used 85 vCPU-minutes."]}}